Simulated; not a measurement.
{"formula": "BaVS3", "space_group": "P6_3/mmc", "property": "magnetic ground state among collinear orders", "method": {"name": "r²SCAN", "program": "dft", "known_error": "On metals of V to Ni other than oxides and halides in our tests, it told rightly whether a magnet has a net moment or is an antiferromagnet in 82 of 96, made strong magnets' net moments 14% too large on average, and gave moments to 13 of 22 that have no magnetic order. Its competing phases and elements may have used one too. Put on one zero, their energies agreed within 0.13 meV per atom in nine of ten, but about one magnetic run in fifty ended in another state."}, "notes": ["The moments are spins alone, and a site's is that within a sphere whose radius is about 0.4 of its atom's shortest bond.", "The polarisation is averaged over about 0.1 eV.", "Moments that are too large can reverse the polarisation's sign, as they do in iron.", "A real form can lie above another if it is made at high pressure or temperature. DFT can also misrank two forms, as r²SCAN puts rutile above anatase, and hcp Co above bcc.", "In our tests r²SCAN made most magnetic metals' net moments too large, a few by over half. A weak moment can be several times too large, and even a large one may not be real.", "Without a U, r²SCAN can turn an insulating sulfide or selenide with moments into a metal, as r²SCAN did GaV₄S₈ in our tests, though most such metals had no gap in HSE06 either."], "caution": "Some of these results are doubtful; see the notes after them.", "structure": {"cell": {"a": 6.7, "c": 5.769}, "sites": [["Ba", "2c", "1/3", "2/3", 0.25], ["V", "2a", 0, 0, 0], ["S", "6h", 0.8374, 0.6748, 0.25]], "relaxed_in": "r²SCAN", "starting_structure": "a measured one from the Crystallography Open Database"}, "values": {"magnetic_order": "ferromagnetic", "kind_of_order_is_decided_in_this_method": true, "net_moment_μB_per_formula_unit": 1.0, "magnetisation_T": 0.1, "site_moments_μB": {"V": 1.13, "S": -0.08}, "spin_polarisation_at_fermi_level_percent": 97, "list_of_orders": [{"order": "parallel spins", "energy_meV_per_magnetic_atom": 0}, {"order": "spins opposed in none of the V–V pairs at 2.88 Å and 2/3 at 6.70 Å", "energy_meV_per_magnetic_atom": 11.2}, {"order": "spins opposed in half of the V–V pairs at 2.88 Å and 2/3 at 6.70 Å (0.9 μB on V)", "energy_meV_per_magnetic_atom": 71}, {"order": "spins opposed in half of the V–V pairs at 2.88 Å and none at 6.70 Å", "energy_meV_per_magnetic_atom": 92}, {"order": "spins opposed in all of the V–V pairs at 2.88 Å and 2/3 at 6.70 Å (0.7 μB on V)", "energy_meV_per_magnetic_atom": 130}]}, "ground_state": {"method": "r²SCAN", "program": "dft", "energy_above_hull_meV_per_atom": 44}, "notes_on_the_results": {"notes": ["By their coarse meshes of k-points, the list's energies can be several meV off.", "Another structure of this formula, a measured one (COD 1008375) in space group Cmc2_1, lies 29 meV per atom below the crystal.", "This is the lowest state found from 11 collinear starts. The list's distances and energies, per V, are from rougher runs with fewer k-points, on the structure relaxed from parallel spins. With the full k-points, and relaxed only where that promised a gain, the best other state lies 10.5 meV per V higher. The list leaves out further states, from +152 up.", "The V ions lie on a symmetry axis and, by a rough count from the net moment, may have their d level partly filled. Uniform strains that split it led to no clearly lower state, but no run started from a Jahn–Teller distortion that alternates from ion to ion. So r²SCAN could have missed a gap that needs such a distortion, or an order of the orbitals or charges."]}}